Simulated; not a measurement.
{"formula": "YFeO3", "space_group": "Pnma", "property": "a calculation that gave no result", "of": "the optical frequencies, with the atoms that move in each", "method": {"name": "lattice dynamics at Γ, starting from the crystal as relaxed in revTPSS", "program": "VASP 6.6.1", "in_general": "The harmonic frequencies at the zone centre of the primitive cell are calculated in the ground state's own method and magnetic order, for a metal or an insulator. They leave out the longitudinal shift, anharmonicity and the rest of the zone, so they can't show that a crystal is stable. Against 15 or more crystals' measurements, r²SCAN's and HSE06's highest frequency was typically 2 or 3% off, more if soft. Our DFT code gives the force constants, or VASP the forces on displaced atoms, from which our own scripts take them. The scripts impose the crystal's symmetry and the acoustic sum rule, and find the modes."}, "notes": ["Its times may leave out other runs that it had begun."], "structure": {"cell": {"a": 5.633, "b": 7.583, "c": 5.256}, "sites": [["Y", "4c", 0.0729, 0.25, 0.4795], ["Fe", "4a", 0, 0, 0], ["O", "4c", 0.4617, 0.25, 0.6106], ["O", "8d", 0.1944, 0.5565, 0.6912]], "relaxed_in": "revTPSS", "starting_structure": "a measured one from the Crystallography Open Database"}, "notes_on_the_results": {"notes": ["VASP's electrons settled in a metallic state, which needn't be their lowest."]}, "run_times": {"this_calculation": ["VASP, revTPSS forces in one displaced cell for Γ phonons, 10 runs (20 atoms, 96 k-points, spin-polarised): 17 min to 1.9 h each on 16 vCPUs, summing to 7.6 h.", "VASP, revTPSS forces in one displaced cell for Γ phonons, unfinished (20 atoms, 96 k-points, spin-polarised): 2.1 h on 16 vCPUs (AMD EPYC).", "Together these used 154 vCPU-hours."]}}